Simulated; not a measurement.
{"formula": "NiCrTeO6", "space_group": "P-31c", "property": "electric field gradients and quadrupole couplings", "method": {"name": "r²SCAN+U (U = 2.4 eV on Ni and 1 eV on Cr)", "program": "our DFT code", "known_error": "In our tests on 74 crystals, none a known magnet or with a U, 83 quadrupole couplings lay typically 10% from the measured ones, but small ones can be far off, and in four salts with nearly degenerate d orbitals Fe's Mössbauer splittings were mostly 1.6 to 3 times too large."}, "notes": ["The gradients are for atoms at rest. Vzz is the tensor's principal value of largest size. A coupling is the size of eQVzz/h, for the isotope's tabulated quadrupole moment Q (Stone, IAEA, INDC(NDS)-0833, 2021).", "Spin–orbit coupling is left out, which can move the gradients at and beside Te. In our tests it moved some heavy elements' by next to nothing, and Bi's in Bi₂Se₃ by over half.", "The gradient at Ni is less sure than the known error says. In our repeats of gradients over 0.3 × 10²¹ V/m² that passed our other checks, our DFT code's and VASP's sizes differed by over a quarter at 17 of 48 sites of Ni and 12 of 44 of Ir, against 4% of all others.", "The gradients are those of the magnetic state, whose order, uneven filling of the orbitals or slight distortion can give a site a gradient or an asymmetry that the structure's symmetry forbids. Where it makes a site's atoms differ, the largest is given. An NQR line leaves out the hyperfine field of that order, which would split it.", "The remaining notes are on the crystal's structure and ground state.", "r²SCAN+U can choose the wrong magnetic order, or give one to a crystal that really has none."], "caution": "Some of these results are doubtful; see the notes after them.", "values": {"sites": {"Ni": {"Vzz_1e21_V_per_m2": -0.18, "asymmetry": 0.0, "isotope": "61Ni", "quadrupole_coupling_size_MHz": 0.72, "highest_NQR_line_MHz": 0.36}, "Cr": {"Vzz_1e21_V_per_m2": 9.54, "asymmetry": 0.0, "isotope": "53Cr", "quadrupole_coupling_size_MHz": 34.6, "highest_NQR_line_MHz": 17.3}, "Te": {"Vzz_1e21_V_per_m2": 4.06, "asymmetry": 0.0}, "O": {"Vzz_1e21_V_per_m2": -9.19, "asymmetry": 0.97, "isotope": "17O", "quadrupole_coupling_size_MHz": 5.69, "highest_NQR_line_MHz": 1.51}}}, "structure": {"cell": {"a": 5.002, "c": 8.801}, "sites": [["Ni", "2b", 0, 0, 0], ["Cr", "2c", "1/3", "2/3", 0.25], ["Te", "2d", "2/3", "1/3", 0.25], ["O", "12i", 0.0023, 0.3522, 0.1332]], "relaxed_in": "r²SCAN+U (U = 2.4 eV on Ni and 1 eV on Cr)", "starting_structure": "a calculated one from the Open Quantum Materials Database"}, "ground_state": {"method": "r²SCAN+U", "program": "our DFT code", "energy_above_hull_meV_per_atom": 78, "magnetic_order": "ferrimagnetic"}, "notes_on_the_results": {"notes": ["By Löwdin's projections, O's p orbital along the axis of Vzz holds 1.81 electrons, and the two across it 1.61 each on average. These counts move charge from anions to cations, so they compare only between sites with like neighbours, and to about 0.03 electron. In our tests an imbalance of under 0.2 electron followed the gradient poorly.", "At Ni, Cr and Te, a coarser mesh of k-points may change the gradient by up to a quarter, or by 0.04 × 10²¹ V/m² where it is small.", "Where the asymmetry is near 1, Vzz's sign and axis say little.", "The remaining notes are on the crystal's structure and ground state.", "The Cr ions lie on a symmetry axis and, by a rough count from the net moment, may have their d level partly filled, and no run started from a Jahn–Teller distortion that alternates from ion to ion. So r²SCAN+U could have missed a gap that needs such a distortion, or an order of the orbitals or charges.", "The electrons with a U may settle in several states, and this is the lowest that a search found in this cell.", "The crystal comes out as a metal with its U, which suits insulators: a U favours moments, and an order of charges or orbitals that would open a gap can be missed."]}, "run_times": {"this_property": ["Our DFT code, r²SCAN+U single point with electric field gradients, 2 runs (18 atoms, spin-polarised): 44 s (600 k-points) and 1.7 min (1,296 k-points) on 16 vCPUs (AMD EPYC).", "Our DFT code, r²SCAN+U single point (18 atoms, 600 k-points, spin-polarised): 36 s on 16 vCPUs (AMD EPYC).", "Together these used 48 vCPU-minutes."]}}